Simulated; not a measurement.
{"formula": "K2MnBr4Cl2", "space_group": "C2/m", "property": "altermagnetism and spin splitting", "method": {"name": "r²SCAN+U+rVV10 (U = 1.7 eV on Mn)", "program": "dft", "known_error": "Its classing of a given order agreed with a second analysis for all 137 antiferromagnets in our tests, so it is as sure as the calculated order and structure."}, "notes": ["These values belong to the calculated collinear order, which may well not be the real one, and another order would have others.", "In the calculated order, spins are opposed in half of the Mn–Mn pairs at 6.99 Å and in half at 7.01 Å. The real crystal's pattern can be another.", "The remaining notes are on the crystal's structure and ground state.", "In our tests on five chlorides and bromides, the gap in r²SCAN with a U was up to 1.5 eV too narrow.", "r²SCAN+U+rVV10 can choose the wrong magnetic order, or give one to a crystal that really has none."], "structure": {"cell": {"a": 12.07, "b": 7.119, "c": 7.27, "beta": 127.26}, "sites": [["K", "4i", 0.2483, 0, 0.7691], ["Mn", "2a", 0, 0, 0], ["Br", "8j", 0.0234, 0.2446, 0.2638], ["Cl", "4i", 0.2357, 0, 0.1958]], "relaxed_in": "r²SCAN+U+rVV10 (U = 1.7 eV on Mn)", "starting_structure": "a calculated one, made by putting other elements into a structure from the Materials Project or the Crystallography Open Database and relaxing it with the learned potential PET-OMat"}, "values": {"is_altermagnet": false, "largest_spin_moment_within_a_sphere_μB": 3.35}, "ground_state": {"method": "r²SCAN+U+rVV10", "program": "dft", "energy_above_hull_meV_per_atom": 60, "magnetic_order": "antiferromagnetic"}, "notes_on_the_results": {"notes": ["It isn't an altermagnet, since a translation takes one spin's atoms to the other's, which makes the two spins' bands the same at every k-point. None of the orders that were searched is one."]}}